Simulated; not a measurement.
{"formula": "LiGaV4O8", "space_group": "I-4", "property": "electric field gradients and quadrupole couplings", "method": {"name": "r²SCAN+U (U = 1 eV on V)", "program": "dft", "known_error": "In our tests on 74 crystals, none a known magnet or with a U, 83 quadrupole couplings lay typically 10% from the measured ones, but small ones can be far off, and in four salts with nearly degenerate d orbitals Fe's Mössbauer splittings were mostly 1.6 to 3 times too large."}, "notes": ["The gradients are for atoms at rest. Vzz is the tensor's principal value of largest size. A coupling is the size of eQVzz/h, for the isotope's tabulated quadrupole moment Q (Stone, IAEA, INDC(NDS)-0833, 2021). A site's number counts its element's sites in the structure's order.", "The gradients are those of the magnetic state, whose order, uneven filling of the orbitals or slight distortion can give a site a gradient or an asymmetry that the structure's symmetry forbids. Where it makes a site's atoms differ, the largest is given. An NQR line leaves out the hyperfine field of that order, which would split it.", "The remaining notes are on the crystal's structure and ground state.", "In our tests on oxides, the gap in r²SCAN with a U missed measured ones by 0.5 eV on average, and was about as often too wide as too narrow.", "r²SCAN+U can choose the wrong magnetic order, or give one to a crystal that really has none.", "With a U, an order of the d orbitals can distort a crystal far more than it really does."], "caution": "Some of these results are doubtful; see the notes after them.", "structure": {"cell": {"a": 5.921, "c": 8.261}, "sites": [["Li", "2a", 0, 0, 0], ["Ga", "2c", 0, 0.5, 0.25], ["V", "8g", 0.0002, 0.2564, 0.6296], ["O", "8g", 0.0054, 0.2408, 0.3806], ["O", "8g", 0.009, 0.7306, 0.8646]], "relaxed_in": "r²SCAN+U (U = 1 eV on V)", "starting_structure": "a guess, made by putting other elements into another crystal's structure, and relaxing or resizing it with learned potentials"}, "values": {"sites": {"Li": {"Vzz_1e21_V_per_m2": -0.011, "asymmetry": 0.96, "isotope": "7Li", "quadrupole_coupling_size_MHz": 0.011, "highest_NQR_line_MHz": 0.006}, "Ga": {"Vzz_1e21_V_per_m2": 0.21, "asymmetry": 0.66, "Vzz_axis": "at right angles to c", "isotope": "69Ga", "quadrupole_coupling_size_MHz": 0.856, "highest_NQR_line_MHz": 0.459}, "V": {"Vzz_1e21_V_per_m2": -6.89, "asymmetry": 0.23, "isotope": "51V", "quadrupole_coupling_size_MHz": 8.67, "highest_NQR_line_MHz": 1.85}, "O1": {"Vzz_1e21_V_per_m2": 5.82, "asymmetry": 0.18, "isotope": "17O", "quadrupole_coupling_size_MHz": 3.6, "highest_NQR_line_MHz": 1.07}, "O2": {"Vzz_1e21_V_per_m2": -1.93, "asymmetry": 0.83, "isotope": "17O", "quadrupole_coupling_size_MHz": 1.2, "highest_NQR_line_MHz": 0.326}}}, "ground_state": {"method": "r²SCAN+U", "program": "dft", "energy_above_hull_meV_per_atom": 3, "magnetic_order": "antiferromagnetic"}, "notes_on_the_results": {"notes": ["By Löwdin's projections, Ga's p orbital along the axis of Vzz holds 0.42 electrons, and the two across it 0.42 each on average. These counts move charge from anions to cations, so they compare only between sites with like neighbours, and to about 0.03 electron. In our tests an imbalance of under 0.2 electron followed the gradient poorly.", "Where the asymmetry is near 1, Vzz's sign and axis say little.", "The remaining notes are on the crystal's structure and ground state.", "The crystal's relaxation began in space group F-43m with 14 atoms in the primitive cell, and didn't keep that symmetry.", "The electrons with a U may settle in several states, and this is the lowest that a search found in this cell."]}, "run_times": {"this_property": ["r²SCAN+U single point with electric field gradients (28 atoms, 150 k-points, spin-polarised): 84 s on 16 vCPUs (Intel Xeon).", "r²SCAN+U single point (28 atoms, 150 k-points, spin-polarised): 1.7 min on 16 vCPUs (Intel Xeon).", "Together these used 50 vCPU-minutes."]}}